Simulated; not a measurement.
{"formula": "Na6IrO6(O2)", "space_group": "P-1", "property": "Bader charges", "method": {"name": "r²SCAN, with Bader's analysis of the density", "program": "our DFT code", "known_error": "In our tests on over 100 crystals, our DFT code's and VASP's mean charges of an element differed by 0.01 e in the median, and by about 0.3 e at most, in perchlorates, where our DFT code's match a calculation with all the electrons."}, "notes": ["Sites are numbered by element in the order of the structure's list, and are given only where an element's atoms differ by 0.05 e or more.", "A Bader charge is not an oxidation state: in a salt it's usually smaller, and in an alloy it also counts how the atoms share the space.", "Our own script averages the atoms' charges, and gives any maximum of the density on a bond between two like atoms of a non-metal or metalloid to those atoms.", "Electrons between the atoms, as in an electride, count as an atom's unless the density has a maximum there.", "The values leave out spin–orbit coupling.", "The remaining notes are on the crystal's structure and ground state.", "The ground state's two gaps alone don't show whether spin–orbit coupling has inverted the bands.", "The magnetic orders were compared without spin–orbit coupling, which is strong on Ir, and can change which is lowest.", "r²SCAN can give a metal moments that are too large, or that the real one lacks, and can choose the wrong order."], "caution": "The crystal's structure or ground state is in some doubt; see the notes after the results.", "structure": {"cell": {"a": 5.713, "b": 5.757, "c": 5.887, "alpha": 95.21, "beta": 103.7, "gamma": 100.19}, "sites": [["Na", "2i", 0.1422, 0.557, 0.2666], ["Na", "2i", 0.281, 0.1023, 0.57], ["Na", "2i", 0.4242, 0.7327, 0.9039], ["Ir", "1a", 0, 0, 0], ["O", "2i", 0.0524, 0.8297, 0.7316], ["O", "2i", 0.1746, 0.287, 0.932], ["O", "2i", 0.3056, 0.9412, 0.1951], ["O", "2i", 0.4422, 0.4994, 0.5861]], "relaxed_in": "r²SCAN", "starting_structure": "a calculated one from the Alexandria database"}, "values": {"mean_charges_e": {"Na": 0.88, "Ir": 2.41, "O": -0.96}, "charges_of_unlike_sites_e": {"O1": -1.1, "O2": -1.09, "O3": -1.17, "O4": -0.47}, "mean_basin_volumes_Å3": {"Na": 8.1, "Ir": 10.3, "O": 15.5}}, "ground_state": {"method": "r²SCAN", "program": "our DFT code", "energy_above_hull_meV_per_atom": 27, "magnetic_order": "ferromagnetic"}, "notes_on_the_results": {"notes": ["The remaining notes are on the crystal's structure and ground state.", "The crystal's relaxation moved far from the starting structure.", "The crystal's relaxation began in space group R-3 with 15 atoms in the primitive cell, and didn't keep that symmetry.", "The crystal's O₂ or O₃ groups have unpaired electrons, which r²SCAN spreads into a band. The superoxides of K, Rb and Cs are really insulators (Kováčik et al., 2012, arXiv:1206.1423), and this crystal may well be one too."]}, "run_times": {"this_property": ["Our DFT code, r²SCAN single point with Bader charges (15 atoms, 540 k-points, spin-polarised): 2.2 min on 16 vCPUs (Intel Xeon)."]}}